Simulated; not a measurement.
{"formula": "Zr5TaRu6", "space_group": "Immm", "property": "Bader charges", "method": {"name": "r²SCAN, with Bader's analysis of the density", "program": "our DFT code", "known_error": "In our tests on over 100 crystals, our DFT code's and VASP's mean charges of an element differed by 0.01 e in the median, and by about 0.3 e at most, in perchlorates, where our DFT code's match a calculation with all the electrons."}, "notes": ["Sites are numbered by element in the order of the structure's list, and are given only where an element's atoms differ by 0.05 e or more.", "A Bader charge is not an oxidation state: in a salt it's usually smaller, and in an alloy it also counts how the atoms share the space.", "Our own script averages the atoms' charges, and gives any maximum of the density on a bond between two like atoms of a non-metal or metalloid to those atoms.", "Electrons between the atoms, as in an electride, count as an atom's unless the density has a maximum there.", "The values leave out spin–orbit coupling."], "structure": {"cell": {"a": 4.581, "b": 6.48, "c": 13.746}, "sites": [["Zr", "2a", 0, 0, 0], ["Zr", "4i", 0, 0, 0.3347], ["Zr", "4j", 0.5, 0, 0.167], ["Ta", "2d", 0.5, 0, 0.5], ["Ru", "4h", 0, 0.2437, 0.5], ["Ru", "8l", 0, 0.2534, 0.1638]], "relaxed_in": "r²SCAN", "starting_structure": "a calculated one from the Alexandria database"}, "values": {"mean_charges_e": {"Zr": 1.55, "Ta": 1.13, "Ru": -1.48}, "charges_of_unlike_sites_e": {"Ru1": -1.44, "Ru2": -1.51}, "mean_basin_volumes_Å3": {"Zr": 12.9, "Ta": 14.5, "Ru": 20.9}}, "ground_state": {"method": "r²SCAN", "program": "our DFT code", "energy_above_hull_meV_per_atom": 12, "magnetic_order": "none"}, "run_times": {"this_property": ["Our DFT code, r²SCAN single point with Bader charges (12 atoms, 480 k-points): 16 s on 16 vCPUs (AMD EPYC)."]}}